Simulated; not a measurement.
{"formula": "Ca2Pd2As", "space_group": "Immm", "property": "relaxed structure and formation energy", "method": {"name": "r²SCAN", "program": "dft", "known_error": "On compounds other than oxides and halides in our tests, it missed measured formation enthalpies by 0.06 eV per atom and volumes by 1.6% on average. Its competing phases and elements may have used any of our builds. Put on one zero, their energies agreed within 0.13 meV per atom in nine of ten, but about one magnetic run in fifty ended in another state."}, "notes": ["A learned potential took the relaxation's first steps, and DFT finished it. No distortion of lower symmetry was looked for, except any that an order of spins or orbitals brings, so the crystal may be unstable against one.", "The hull is built from a list of measured and predicted phases of these elements, in the same method. Most of those were relaxed by a learned potential and then loosely by DFT, which in a few left the potential's cell as it was.", "In our tests the cohesive energies of 22 transition metals missed by 0.4 eV per atom on average, and a compound carries its elements' errors in proportion.", "The states at the Fermi level are averaged over about 0.1 eV.", "The formation energy is relative to fcc Ca, fcc Pd (ferromagnetic in r²SCAN, unlike the real metal; the moments lower that metal by about 10 meV per Pd atom) and black As (not its usual form).", "Our list of phases has no other structure of this formula, so none was compared."], "structure": {"cell": {"a": 4.402, "b": 5.537, "c": 8.557}, "sites": [["Ca", "4i", 0, 0, 0.3042], ["Pd", "4g", 0, 0.2542, 0], ["As", "2b", 0, 0.5, 0.5]], "relaxed_in": "r²SCAN", "before_relaxation": {"source": "a calculated one from the Alexandria database", "space_group": "Immm", "cell": {"a": 4.391, "b": 5.621, "c": 8.656}, "sites": [["Ca", "4i", 0, 0, 0.3036], ["Pd", "4g", 0, 0.2558, 0], ["As", "2b", 0, 0.5, 0.5]]}}, "values": {"formation_energy_eV_per_atom": -0.906, "energy_above_hull_meV_per_atom": 80, "cohesive_energy_eV_per_atom": 3.95, "band_gap_eV": 0.0, "states_at_fermi_level_per_eV_per_atom": 0.22, "unenhanced_sommerfeld_coefficient_mJ_per_K2_per_mol_of_atoms": 0.52, "density_g_per_cm3": 5.86, "volume_Å3_per_atom": 20.86, "magnetic_order": "none", "dimensions_of_bonding": 3, "is_polar": false, "nearest_neighbours_Å": {"Pd–As": 2.61, "Ca–Pd": 2.96}, "neighbours": {"Ca": "6 Pd (2 at 2.96 and 4 at 3.08 Å), 4 As (2 at 3.24 and 2 at 3.41 Å) and 5 Ca (1 at 3.35 and 4 at 3.66 Å)", "Pd": "2 As at 2.61 Å, 2 Pd at 2.72 and 2.82 Å and 6 Ca (2 at 2.96 and 4 at 3.08 Å)", "As": "4 Pd at 2.61 Å and 8 Ca (4 at 3.24 and 4 at 3.41 Å) [distorted AsPd₄Ca₈ icosahedron]"}, "lowest_mixture_of_other_formulas": [{"formula": "CaPd2", "space_group": "Fd-3m", "share_of_atoms": 0.4, "formation_energy_eV_per_atom": -0.716, "structure_is_from": "the Materials Project"}, {"formula": "Ca3PdAs2", "space_group": "Pnma", "share_of_atoms": 0.4, "formation_energy_eV_per_atom": -1.222, "structure_is_from": "Alexandria"}, {"formula": "CaPdAs", "space_group": "P-6m2", "share_of_atoms": 0.2, "formation_energy_eV_per_atom": -1.058, "structure_is_by_analogy": true}], "energy_above_that_mixture_meV_per_atom": 80}, "notes_on_the_results": {"notes": ["Through its 4 As, Ca shares edges with 6 Ca, and corners with 16 Ca (Ca–As–Ca 80 to 180°). That count leaves out Pd.", "No lower state came from starting with parallel spins."]}, "run_times": {"relaxation_and_ground_state": ["The learned potential PET-MAD, first guess at the structure, which DFT may not use (5 atoms): 12 s on 4 vCPUs (AMD EPYC).", "r²SCAN single point, 5 runs (5 atoms): from 7 s (96 k-points, spin-polarised) to 13 s (864 k-points) on 4 vCPUs (AMD EPYC), summing to 46 s.", "r²SCAN relaxation (5 atoms, 432 k-points, 5 steps): 10 s on 4 vCPUs (AMD EPYC).", "r²SCAN single point with band energies (5 atoms, 480 k-points, bands at 313 k-points): 18 s on 4 vCPUs (AMD EPYC).", "Together these used 5.7 vCPU-minutes."]}}